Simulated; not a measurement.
{"formula": "Li2BaMnV2O8", "space_group": "P-3", "property": "effective masses", "method": {"name": "r²SCAN+U without spin–orbit coupling or phonons, as the bare bands' conductivity masses, averaged over each edge's carriers at 300 K", "program": "The DFT code and BoltzTraP2 26.3.1"}, "notes": ["A carrier's mass is the harmonic mean over directions.", "The distance to the next band is the least at one k-point, among the states within 0.1 eV of the edge.", "The masses are averaged over magnetic domains.", "The moments are held in their order, which a real crystal may have lost at 300 K. Another order, even of nearly the same energy, can halve or double a heavy mass.", "These masses can depend strongly on the U, and with the same U two codes differed by a quarter in one of our tests. Real carriers in such a crystal may hop as small polarons, which are left out.", "The remaining notes are on the crystal's structure and ground state.", "In our tests on oxides of divalent Mn or Ni, the gap in r²SCAN with a U was mostly too narrow, by up to 1.8 eV.", "r²SCAN+U can choose the wrong magnetic order, or give one to a crystal that really has none."], "caution": "Some of these results are doubtful; see the notes after them.", "structure": {"cell": {"a": 5.264, "c": 7.277}, "sites": [["Li", "2d", "1/3", "2/3", 0.261], ["Ba", "1a", 0, 0, 0], ["Mn", "1b", 0, 0, 0.5], ["V", "2d", "1/3", "2/3", 0.7528], ["O", "2d", "1/3", "2/3", 0.9855], ["O", "6g", 0.0353, 0.3397, 0.6847]], "relaxed_in": "r²SCAN+U (U = 1.7 eV on Mn and 1 eV on V)", "starting_structure": "a measured one from the Crystallography Open Database"}, "values": {"electron_mass_mₑ": 9.6, "electron_masses_by_direction_mₑ": {"in the ab plane": 7.7, "along c": 18}, "electron_density_of_states_mass_mₑ": 10, "effective_density_of_conduction_states_at_300_K_per_cm3": 8.1e+20, "distance_to_the_next_conduction_band_of_its_spin_eV": 0.0, "hole_mass_mₑ": 13, "hole_masses_by_direction_mₑ": {"in the ab plane": 12, "along c": 18}, "hole_density_of_states_mass_mₑ": 11, "effective_density_of_valence_states_at_300_K_per_cm3": 9.5e+20, "distance_to_the_next_valence_band_of_its_spin_eV": 0.0}, "ground_state": {"method": "r²SCAN+U", "program": "dft", "energy_above_hull_meV_per_atom": 0, "magnetic_order": "antiferromagnetic", "kind_of_order_is_decided_in_this_method": false}, "notes_on_the_results": {"notes": ["The magnetic cell is twice as large as the crystal's primitive cell. That folds the bands, so the next band can be the same one, brought from another wavevector.", "The remaining notes are on the crystal's structure and ground state.", "The magnetic order is undecided, since the lowest states are too close to rank with confidence.", "The gap depends on the order: in r²SCAN+U and on the same k-points, another state, with a net moment of 5.0 μB per formula unit, has a gap that is 0.14 eV narrower."], "on_the_method": {"known_error": "We have no test on magnets or on bands as narrow as its electrons' and holes', whose masses depend strongly on the functional and the U, and whose real carriers often hop as small polarons."}}, "run_times": {"this_property": ["r²SCAN+U single point with band energies, 5 runs (28 atoms, 144 k-points, spin-polarised): from 40 s (bands at 14 k-points) to 2.1 min (bands at 82 k-points) on 16 vCPUs, summing to 7.7 min.", "BoltzTraP2, band interpolation and Boltzmann transport (28 atoms, 20 bands, 361 irreducible k-points): 9 s on 4 vCPUs (AMD EPYC).", "Together these used 2.0 vCPU-hours."]}}